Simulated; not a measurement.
{"formula": "K2CrO3", "space_group": "C2/c", "property": "magnetic ground state among collinear orders", "method": {"name": "r²SCAN+U (U = 1 eV on Cr)", "program": "dft", "known_error": "On oxides and halides with a U in our tests, it told rightly whether a magnet has a net moment or is an antiferromagnet in 158 of 184, missed measured ordered moments by 0.3 μB on average, and gave an order to 10 of 11 that really have none. Its competing phases and elements may have used any of our builds. Put on one zero, their energies agreed within 0.13 meV per atom in nine of ten, but about one magnetic run in fifty ended in another state."}, "notes": ["The moments are spins alone, and a site's is that within a sphere whose radius is about 0.4 of its atom's shortest bond.", "In our tests on oxides, the gap in r²SCAN with a U missed measured ones by 0.5 eV on average, and was about as often too wide as too narrow."], "caution": "Some of these results are doubtful; see the notes after them.", "structure": {"cell": {"a": 9.869, "b": 6.963, "c": 5.39, "beta": 96.69}, "sites": [["K", "8f", 0.1611, 0.1422, 0.2181], ["Cr", "4e", 0, 0.5766, 0.25], ["O", "4e", 0, 0.8265, 0.25], ["O", "8f", 0.1212, 0.4607, 0.4775]], "relaxed_in": "r²SCAN+U (U = 1 eV on Cr)", "starting_structure": "a calculated one from the Alexandria database"}, "values": {"magnetic_order": "ferromagnetic", "kind_of_order_is_decided_in_this_method": false, "net_moment_μB_per_formula_unit": 2.0, "magnetisation_T": 0.25, "site_moments_μB": {"Cr": 1.57}, "list_of_orders": [{"order": "parallel spins", "energy_meV_per_magnetic_atom": 0}, {"order": "spins opposed in none of the Cr–Cr pairs at 2.90 Å, all at 5.86 Å and all at 6.04 Å", "energy_meV_per_magnetic_atom": 0.1}, {"order": "spins opposed in none of the Cr–Cr pairs at 2.90 Å, half at 5.86 Å and half at 6.04 Å", "energy_meV_per_magnetic_atom": 0.7}, {"order": "spins opposed in 1/4 of the Cr–Cr pairs at 2.90 Å, 3/4 at 5.86 Å and all at 6.04 Å", "energy_meV_per_magnetic_atom": 8.1}, {"order": "spins opposed in all of the Cr–Cr pairs at 2.90 Å, half at 5.86 Å and half at 6.04 Å", "energy_meV_per_magnetic_atom": 32}]}, "ground_state": {"method": "r²SCAN+U", "program": "dft", "energy_above_hull_meV_per_atom": 14}, "notes_on_the_results": {"notes": ["By their coarse meshes of k-points, the list's energies can be several meV off.", "The magnetic order is undecided, since the lowest states are too close to rank with confidence. One of them has opposed spins and no net moment, and the values are for another.", "This is the lowest state found from 12 collinear starts. The list's distances and energies, per Cr, are from rougher runs with fewer k-points, on the structure relaxed from parallel spins. With the full k-points, and relaxed only where that promised a gain, the best other state lies 0.1 meV per Cr higher. The list leaves out further states, from +16.0 up.", "The electrons with a U may settle in several states, and this is the lowest that a search found in this cell."]}}